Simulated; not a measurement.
{"formula": "Cr2O3", "space_group": "R-3c", "property": "phonon spectrum", "method": {"name": "harmonic phonons by finite displacements in r²SCAN+U", "program": "The DFT code for the forces and phonopy 4.13 for the interpolation, with our own scripts for the force constants and sums", "known_error": "In our tests of r²SCAN on magnetic insulators, mostly with a U, the highest optical frequency at Γ, without any longitudinal shift, was typically 1% from the measured one and at worst 35% (17 crystals), and the entropy, which lacks the spins' part, up to 22% too low (4)."}, "notes": ["The force constants are from frozen waves at 8 distinct wavevectors, on a superlattice that is at least 14 Å across.", "The LO–TO splitting is from Born charges and ε∞ found by perturbation theory with PBEsol+U, on the crystal as relaxed in PBEsol+U, with a U of 2.8 eV on Cr, so the longitudinal modes and the highest frequency are less sure than the rest.", "The optical frequencies at Γ are without the shift of the longitudinal modes.", "The sums over the modes are given whether or not the crystal survives to each temperature, and leave out anharmonicity, thermal expansion and the spins' part.", "An instability between the calculated wavevectors could be missed, as could a weak one to a uniform strain.", "The Debye temperature is that of a Debye spectrum with the same mean frequency, and can lie far from the usual one, which rests on the sound waves.", "The dispersion's lines are in the reciprocal axes of the conventional cell, and run from Γ up to the wave that doubles the primitive cell. A point with * is interpolated, which is least sure for the lowest branches, and can make a real mode imaginary. At ζ = 0 the longitudinal modes have their shift for that direction.", "Wavevectors q are in the reciprocal axes of the conventional cell.", "The remaining notes are on the crystal's structure and ground state.", "In our tests on oxides, the gap in r²SCAN with a U missed measured ones by 0.5 eV on average, and was about as often too wide as too narrow.", "r²SCAN+U can choose the wrong magnetic order, or give one to a crystal that really has none."], "values": {"has_imaginary_modes": false, "highest_frequency_cm-1": 711, "optical_frequencies_at_gamma_cm-1": [259, 299, 299, 299, 303, 303, 352, 352, 396, 396, 408, 428, 446, 446, 458, 519, 519, 527, 531, 531, 539, 602, 602, 612, 612, 626, 678], "highest_longitudinal_frequency_at_gamma_cm-1": 704, "frequencies_at_zone_boundary_cm-1": {"q = (0, 1/2, 1)": [154, 176, 217, 222, 244, 248, 252, 253, 286, 329, 388, 393, 397, 400, 436, 441, 450, 454, 520, 524, 526, 559, 561, 566, 573, 577, 644, 648, 657, 686], "q = (1/2, 0, 1/2)": [175, 175, 194, 194, 246, 246, 303, 303, 338, 338, 346, 346, 395, 395, 424, 424, 466, 466, 510, 510, 543, 543, 568, 568, 593, 593, 643, 643, 686, 686], "q = (0, 0, 3/2)": [187, 187, 187, 187, 245, 245, 303, 303, 342, 342, 342, 342, 425, 425, 425, 425, 428, 428, 527, 527, 527, 527, 597, 597, 606, 606, 606, 606, 699, 699]}, "dispersion_cm-1": {"(ζ, 0, 0)": {"ζ = 0": [0, 0, 0, 259, 299, 299, 299, 303, 303, 352, 352, 396, 396, 408, 428, 445, 446, 458, 519, 519, 527, 531, 539, 587, 602, 602, 612, 626, 678, 704], "ζ = 3/4": [132, 154, 218, 230, 243, 244, 272, 303, 316, 343, 349, 371, 404, 410, 420, 430, 450, 462, 515, 526, 532, 533, 563, 593, 594, 604, 618, 632, 684, 694], "ζ = 3/2": [154, 176, 217, 222, 244, 248, 252, 253, 286, 329, 388, 393, 397, 400, 436, 441, 450, 454, 520, 524, 526, 559, 561, 566, 573, 577, 644, 648, 657, 686]}, "(ζ, ζ, 0)": {"ζ = 0": [0, 0, 0, 259, 299, 299, 299, 303, 303, 352, 352, 396, 396, 408, 428, 445, 446, 458, 519, 519, 527, 531, 539, 587, 602, 602, 612, 626, 678, 704], "ζ = 1/3*": [176, 187, 200, 207, 223, 244, 260, 284, 334, 343, 356, 366, 390, 409, 418, 436, 464, 466, 517, 518, 539, 541, 567, 572, 576, 577, 646, 650, 672, 685], "ζ = 1/2": [154, 176, 217, 222, 244, 248, 252, 253, 286, 329, 388, 393, 397, 400, 436, 441, 450, 454, 520, 524, 526, 559, 561, 566, 573, 577, 644, 648, 657, 686]}, "(0, 0, ζ)": {"ζ = 0": [0, 0, 0, 259, 299, 299, 299, 303, 303, 352, 352, 396, 396, 421, 428, 445, 445, 458, 519, 519, 531, 531, 539, 602, 602, 612, 612, 626, 678, 688], "ζ = 3/4*": [99, 99, 147, 258, 258, 258, 285, 313, 313, 368, 368, 383, 398, 398, 418, 441, 441, 455, 522, 522, 529, 529, 564, 603, 603, 611, 611, 617, 689, 693], "ζ = 3/2": [187, 187, 187, 187, 245, 245, 303, 303, 342, 342, 342, 342, 425, 425, 425, 425, 428, 428, 527, 527, 527, 527, 597, 597, 606, 606, 606, 606, 699, 699]}}, "density_of_states": {"bin_width_cm-1": 40, "percent_of_modes": [0, 0, 1, 2, 4, 8, 7, 6, 6, 8, 10, 7, 4, 10, 11, 5, 6, 4]}, "mean_frequency_cm-1": 427, "mean_frequency_by_element_cm-1": {"Cr": 317, "O": 501}, "debye_temperature_of_the_mean_frequency_K": 819, "widest_gap_cm-1": 39, "branch_groups": [{"branches": 18, "range_cm-1": [0, 469], "kinetic_energy_percent": {"Cr": 60, "O": 40}}, {"branches": 12, "range_cm-1": [508, 711], "kinetic_energy_percent": {"O": 90, "Cr": 10}}], "zero_point_energy_meV_per_atom": 79.4, "vibrational_free_energy_meV_per_atom": {"50 K": 79, "100 K": 79, "200 K": 74, "298 K": 64, "600 K": -2, "1000 K": -143}, "vibrational_entropy_J_per_K_mol_atoms": {"50 K": 0.2, "100 K": 1.7, "200 K": 7.3, "298 K": 13.3, "600 K": 27.7, "1000 K": 39.7}, "isochoric_heat_capacity_J_per_K_mol_atoms": {"50 K": 0.8, "100 K": 4.3, "200 K": 12.5, "298 K": 17.5, "600 K": 22.7, "1000 K": 24.1}, "isochoric_specific_heat_at_298_K_J_per_g_K": 0.576, "mean_on_site_force_constant_N_per_m": {"Cr": 355, "O": 253}, "rms_displacement_along_one_axis_at_298_K_Å": {"Cr": 0.052, "O": 0.062}, "rms_displacement_along_one_axis_at_0_K_Å": {"Cr": 0.035, "O": 0.049}, "rms_displacement_by_axis_at_298_K_Å": {"Cr": {"c": 0.052, "perpendicular to c": 0.052}, "O": {"c": 0.064, "perpendicular to c": 0.061}}}, "measured": ["The measured heat capacity is 23.74 J/(K·mol of atoms), at 298 K, from a thermochemical table (quoted by the CRC Handbook of Chemistry and Physics, 2000).", "The measured standard entropy is 16.56 J/(K·mol of atoms), at 298 K, by low-temperature calorimetry (Klemme et al., American Mineralogist, 2000).", "A measured heat capacity is at constant pressure, and so tends to lie above one at constant volume. It also includes any share of the spins and of the conduction electrons.", "A measured entropy includes any share of the spins and of the conduction electrons, and what expansion adds, which a value at a fixed volume leaves out.", "Measured: Debye temperature 600 K (calorimetric).", "Measured: Debye temperature 755.7 K (α-Al2O3 type (trigonal), single crystal, 293 K, from elastic constants, from Hill average moduli, ultrasonic pulse).", "Measured: heat capacity 118.8 J/(mol K).", "Measured: heat capacity 118.7 J/(mol K) (corundum, 298 K).", "Measured: heat capacity 118.74 J/(mol K), or 23.748 J/(K·mol of atoms) (298 K).", "Measured: standard entropy 16.2 J/(K·mol of atoms) (escolaite, 298.15 K).", "Measured: standard entropy 81.2 J/(mol K) (hexagonal, 298 K).", "Measured: standard entropy 81.199 J/(mol K) (298.15 K)."], "structure": {"cell": {"a": 4.967, "c": 13.635}, "sites": [["Cr", "12c", 0, 0, 0.1525], ["O", "18e", 0.3057, 0, 0.25]], "relaxed_in": "r²SCAN+U (U = 1 eV on Cr)", "starting_structure": "a measured one from the Crystallography Open Database"}, "ground_state": {"method": "r²SCAN+U", "program": "dft", "energy_above_hull_meV_per_atom": 0, "magnetic_order": "antiferromagnetic"}, "notes_on_the_results": {"notes": ["The zone's boundary is listed only where a wave doubles the cell. The softest mode there has 71% of its kinetic energy on Cr and 29% on O.", "The forces are those of its calculated antiferromagnetic order at 0 K."]}, "run_times": {"this_property": ["r²SCAN+U single point (10 atoms, 256 k-points, spin-polarised): 19 s on 4 vCPUs (AMD EPYC).", "r²SCAN+U single point, 57 runs (spin-polarised): from 14 s (10 atoms, 256 k-points) to 2.1 min (40 atoms, 64 k-points) on 16 vCPUs, summing to 48 min.", "PBEsol+U single point, 2 runs (10 atoms, spin-polarised): 8 s (98 k-points) and 15 s (432 k-points) on 4 vCPUs (AMD EPYC).", "PBEsol+U relaxation (10 atoms, 98 k-points, spin-polarised, 5 steps): 10 s on 4 vCPUs (AMD EPYC).", "PBEsol+U single point with band energies, 3 runs (10 atoms, 432 k-points, spin-polarised): from 17 s (bands at 31 k-points) to 26 s (bands at 92 k-points) on 4 vCPUs (AMD EPYC), summing to 63 s.", "PBEsol+U DFPT permittivity and Born charges with their ground state (10 atoms, 196 k-points, spin-polarised): 66 s on 16 vCPUs (AMD EPYC).", "phonopy, phonon spectrum and thermal properties from given force constants (10 atoms): 4 s on 4 vCPUs (AMD EPYC).", "phonopy, phonon density of states from given force constants (10 atoms): 3 s on 4 vCPUs (AMD EPYC).", "phonopy, phonon dispersion from given force constants (10 atoms): 2 s on 4 vCPUs (AMD EPYC).", "Together these used 13 vCPU-hours."]}}